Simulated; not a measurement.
{"material": "amorphous Si₇₄Te₂₆ oxide", "nominal_atomic_percent": {"O": 66.67, "Si": 24.67, "Te": 8.67}, "how_its_cells_were_made": "The learned potential PET-MAD-S 1.6 cooled 6 melts of about 102 atoms (starting temperature 4000 to 4400 K) at 89 to 96 K/ps, with its pressure corrected to DFT's, to 45% of their starting temperature, and then to 300 K in a few ps. VASP, in r²SCAN+rVV10 without spin, then relaxed each glass's atoms and volume at 0 K. Springs kept the hot anions from pairing. So fast a quench leaves more disorder than a real glass has, and the composition may really crystallise or unmix.", "cell": "Number 5 of 6. One cell's values scatter about the glass's.", "atoms_in_the_cell": {"O": 68, "Si": 25, "Te": 9}, "structure": {"method": "A learned potential's quench, last relaxed in r²SCAN+rVV10 by our DFT code.", "cubic_cell_side_angstrom": 11.252, "positions_angstrom": {"O": [[3.82, 10.94, 6.89], [10.9, 0.21, 7.38], [10.34, 8.91, 6.57], [5.04, 11.18, 9.21], [4.51, 0.67, 0.49], [1.43, 4.27, 4.29], [5.06, 6.7, 5.26], [3.37, 3.69, 0.19], [3.71, 10.18, 2.33], [3.95, 6.27, 10.22], [1.72, 8.44, 9.18], [8.25, 4.91, 1.95], [6.35, 0.54, 6.99], [10.93, 10.75, 4.9], [2.71, 4.23, 8.97], [3.27, 1.59, 2.69], [7.37, 1.22, 4.56], [0.75, 0.24, 9.72], [3.78, 4.48, 5.66], [5.19, 2.59, 4.58], [10.47, 3.47, 5.55], [6.9, 2.17, 9.86], [9.84, 6.29, 3.53], [6.93, 7.19, 10.11], [10.95, 1.48, 0.84], [7.21, 6.53, 3.67], [10.51, 9.21, 9.25], [4.07, 6.13, 7.64], [2.26, 11.22, 4.81], [2.14, 5.69, 1.39], [5.66, 0.51, 2.83], [1.47, 3.23, 1.8], [5.26, 4.19, 9.09], [2.92, 10.31, 10.43], [7.8, 4.6, 9.19], [6.75, 2.84, 2.49], [9.31, 6.77, 8.93], [8.52, 2.63, 0.53], [0.42, 7.93, 4.47], [2.39, 8.03, 0.31], [5.54, 8.36, 3.23], [6.48, 4.21, 0.2], [8.07, 9.07, 8.06], [8.23, 4.34, 4.58], [3.14, 1.7, 9.72], [0.72, 11.01, 2.56], [9.35, 0.47, 2.74], [7.04, 8.4, 5.54], [0.62, 1.81, 4.2], [7.04, 6.73, 7.54], [9.27, 1.02, 9.7], [2.98, 7.73, 2.85], [5.6, 9.2, 7.56], [8.67, 11.03, 6.24], [3.75, 4.19, 2.87], [0.4, 7.58, 1.97], [9.96, 10.21, 0.9], [8.26, 2.47, 6.62], [5.0, 8.54, 0.34], [7.82, 8.33, 1.09], [7.63, 0.07, 0.3], [3.86, 9.25, 4.85], [0.91, 3.02, 10.41], [2.44, 6.86, 5.73], [1.76, 9.31, 6.55], [10.41, 3.48, 2.88], [8.98, 5.02, 6.99], [9.52, 8.88, 3.12]], "Si": [[7.64, 1.01, 6.13], [8.21, 5.79, 8.19], [6.91, 8.32, 7.16], [3.9, 0.38, 10.29], [3.78, 6.03, 6.02], [10.61, 7.72, 3.25], [6.58, 3.77, 9.87], [10.63, 0.2, 1.78], [4.0, 5.22, 8.96], [6.21, 1.82, 3.62], [4.21, 0.47, 2.09], [10.18, 10.47, 6.27], [5.24, 10.8, 7.65], [0.84, 0.25, 4.11], [2.51, 3.13, 10.16], [2.77, 4.21, 1.6], [6.2, 7.49, 4.46], [7.48, 3.63, 1.34], [1.98, 7.25, 1.69], [2.93, 10.15, 5.79], [0.14, 3.34, 4.21], [8.95, 3.8, 5.93], [4.0, 8.92, 3.27], [8.43, 5.5, 3.47], [8.04, 1.39, 10.76]], "Te": [[8.31, 10.14, 2.05], [3.28, 3.08, 4.41], [3.65, 8.24, 10.08], [11.04, 3.37, 1.02], [0.81, 9.62, 10.35], [0.74, 7.72, 6.33], [6.36, 7.24, 0.64], [8.78, 8.45, 9.7], [10.9, 1.43, 8.8]]}}, "density": {"method": "The volume that VASP's r²SCAN+rVV10 gave after the learned potential's quench.", "known_error": "It was 4% from the measured density (root mean square) in 45 oxide glasses and dense films.", "g_per_cm3": 3.43}, "thermal_conductivity": {"method": "Calculated by the harmonic theory of Allen and Feldman, in r²SCAN+rVV10 without spin, by our plane-wave PAW DFT code. That relaxed the cell's atoms again at its volume, to 0.003 eV/Å, and found its force constants by perturbation theory, at 500 eV and Γ. They were interpolated to 4×4×4 wavevectors, with the long-ranged forces of the Born charges. A mode's diffusivity sums its couplings to the others by the heat flux, and we gave that sum's delta function a Gaussian's standard deviation of 1.3 meV, which is four spacings of the lower half of the modes. The modes have Bose–Einstein statistics, and the structure is frozen at every temperature. Anharmonicity, the long free paths of sound waves, any electrons' heat and a film's interfaces are left out.", "known_error": "It usually reads low, and it failed its check on films. For about 55 bulk oxide glasses at room temperature, it gave a median 0.8 of the measured value, and 0.65 to 1.1 for eight in ten. About a quarter of those were measured as diffusivities, which we multiplied by our own heat capacities. For 19 oxide and nitride films the median was 0.8 too, but that range was 0.5 to 1.6, and it predicted the changes between one laboratory's films no better than assuming none. In–Zn and In–Ga–Zn oxides read 0.45 to 0.75, and no oxide of Hf or Zr could be checked. Other temperatures are nearly unchecked, and the cold values can be much lower still, as Si₃N₄'s was at 100 K.", "at_300_k_w_per_m_k": 0.778, "along_x_y_and_z_at_300_k_w_per_m_k": [0.777, 0.803, 0.754], "by_temperature_w_per_m_k": {"100 K": 0.391, "150 K": 0.542, "200 K": 0.647, "250 K": 0.722, "300 K": 0.778, "400 K": 0.854, "500 K": 0.902, "600 K": 0.933}}, "dielectric_response": {"method": "Perturbation theory in r²SCAN+rVV10 by our DFT code, on a shifted 2×2×2 mesh, with the ions' part from the harmonic modes at Γ. One soft mode can dominate that part in a cell.", "known_error": "These weren't themselves checked against measurements. In 356 oxide cells both constants were a median 2% above those of a method in VASP, whose static constant erred by about 25% against measured oxides. That one was 1.6 to 1.8 times too high for five of nine films with much La or Zr, and only 0.4 to 0.6 of the four highest measured constants, those of Nb₂O₅, SrTa₂O₆, LaLuO₃ and a bismuth borate.", "electronic_dielectric_constant": 2.84, "static_dielectric_constant": 7.58, "mean_born_charges_e": {"O": -1.81, "Si": 3.46, "Te": 4.05}}, "run_times": ["r²SCAN+rVV10 relaxation, perturbation theory with a field and Allen–Feldman sums in our DFT code (102 atoms): 516 s on 16 vCPUs (AMD EPYC)."]}